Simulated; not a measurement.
{"material": "Hf0.5Zr0.5O2 with Lu on 12.5% of the cation sites and Nb on 12.5% of the cation sites, stress-free", "series": ["Hf0.5Zr0.5O2 with 4 X on cation sites and 4 Nb on cation sites, in a cell of 32 formula units, stress-free: the element X changes", "Hf0.5Zr0.5O2 with n Lu on cation sites and n Nb on cation sites, in a cell of 32 formula units, stress-free: the number n changes", "Fluorite oxides with 4 Lu on cation sites and 4 Nb on cation sites, in a cell of 32 formula units, stress-free: the host changes"], "method": "Plane-wave PAW DFT in our DFT code, with static nuclei, in a neutral periodic cell of 32 formula units, Hf12Zr12Lu4Nb4O64. Structures were searched with the learned potential PET-MAD, which also proposed the steps, and relaxed on r²SCAN+rVV10's forces at the k-point (¼, ¼, ¼). Values in r²SCAN, PBEsol and LDA are each relaxed again in that functional, on its own lattice, and HSE06's are single points on the r²SCAN+rVV10 structures. Energies, gaps and charges are taken on four k-points that include Γ, after a search for lower electronic states, which also tries spin in the main method, and in the others if the gap is narrow. A gap is between the last filled and the first empty level there, a defect's included. The smooth cutoff is centred at 570 eV, or 510 eV in HSE06. The cell's edges are free and its angles held, but for the monoclinic phase's own. The polar phase's long axis is a, its polar and spacer layers alternate along b, and its polar axis is c. Space groups are those of the pure oxides. Each phase was tested for a plateau by relaxing its atoms further, towards 0.001 eV/Å, and then its cell if they moved, and any fall of over 0.5 meV per formula unit was kept. The cations are in one fixed quasi-random arrangement. Coordinations are Hoppe's effective ones, with their weighted bond lengths. The search for the tetragonal phase leans against forms in which Hf and Zr lose their eighth bond, and of two searches for a sevenfold phase, one that keeps it whole is preferred to one that half collapses. Two cells' levels are lined up by the mean electrostatic potential at their O atoms. There is no vibrational, surface or interface energy.", "known_errors": ["The checks against measurements give mean differences, for r²SCAN+rVV10 unless another method is named. Our marks were set beforehand. A value's is in brackets, and changes between compositions or stresses have to be within 50% of their size, with 80% going the right way.", "The polar phase's lattice constants, against measured ones of HfO2 with Ce, Y or Zr and of ZrO2: 0.6% off on 16 values (mark 1%). This met our marks.", "The HSE06 gap, against a film of Hf0.5Zr0.5O2: 6% too high on 1 value (mark 10%). This met our marks.", "The tetragonal phase's energy over the monoclinic's at 0 K, against the heats of that change in hot HfO2 and ZrO2: 28% too high on 2 values (mark 30%); the change is 98% off. This missed our marks.", "Whether the dopants with which one lab found a high remanent polarisation (Y, La, Sr, Ba, Nd, Sm and Er) favour polar over monoclinic HfO2, at 6.25%, more than those with a low one (Al, Ga, In, Mg, Co and Ni): 42 of 42 pairs go the right way. This met our marks. The order within either group wasn't tested.", "Which way HfO2's phases move with more Y, Sr, Ba, Mg or Ce, against experiment: 5 of 6 go the right way. This met our marks. The wrong one is Mg's.", "Other dopants weren't checked, nor the effects of vacancies or strain.", "VASP's r²SCAN+rVV10 differs by 6% on 23 energies (of 36 meV per formula unit on average).", "In undoped crystals, on 33 energies (of 47 meV per formula unit on average), the differences from the RPA are 6% for r²SCAN+rVV10, 33% for r²SCAN, 13% for PBEsol, 35% for LDA and 50% for HSE06.", "A doped cell's stress-free phases are searched twice, the second time harder. So a lower form may remain.", "Another quasi-random arrangement of the dopants changed 84 energies between phases by 24% on average, and 28 meV per formula unit at most."], "doubts": ["Some of these results are doubtful; see the notes after them."], "energy_over_the_polar_phase_meV_per_formula_unit": {"monoclinic (P2₁/c)": {"r²SCAN+rVV10": -27.1, "r²SCAN": -42.9, "PBEsol": -45.3, "LDA": -34.1, "HSE06": -51.3, "methods_agree_on_the_sign": "yes"}, "antipolar orthorhombic (Pbca)": {"r²SCAN+rVV10": -15.5, "r²SCAN": -10.8, "PBEsol": -12.6, "LDA": -15.3, "HSE06": -7.6, "methods_agree_on_the_sign": "yes"}, "tetragonal (P4₂/nmc)": {"r²SCAN+rVV10": 8.7, "r²SCAN": 9.1, "PBEsol": 10.8, "LDA": 6.3, "HSE06": 3.1, "methods_agree_on_the_sign": "yes"}, "non-polar orthorhombic (Pbcn)": {"r²SCAN+rVV10": 68.3, "r²SCAN": 26.4, "PBEsol": 64.1, "HSE06": -4.5, "methods_agree_on_the_sign": "no among these, but there is no value in LDA"}}, "lowest_of_these": {"r²SCAN+rVV10": "monoclinic", "r²SCAN": "monoclinic", "PBEsol": "monoclinic", "LDA": "monoclinic", "HSE06": "monoclinic"}, "r²SCAN+rVV10_over_the_polar_phase_in_two_other_quasi_random_arrangements_searched_once_meV_per_formula_unit": [{"monoclinic": -40.4, "antipolar": -16.1, "tetragonal": 27.1, "Pbcn": 61.6}, {"monoclinic": -34.6, "antipolar": -14.5, "tetragonal": 18.1}], "changes": {"from": "Hf0.5Zr0.5O2, stress-free", "the monoclinic (P2₁/c) phase's energy over the polar phase's, in meV per formula unit": {"r²SCAN+rVV10": 11.8, "r²SCAN": 12.8, "PBEsol": 11.1, "LDA": 10.1, "HSE06": 14.3, "methods_agree_on_the_sign": "yes"}, "the antipolar orthorhombic (Pbca) phase's energy over the polar phase's, in meV per formula unit": {"r²SCAN+rVV10": 1.3, "r²SCAN": 2.2, "PBEsol": 1.4, "LDA": 0.6, "HSE06": 2.9, "methods_agree_on_the_sign": "too close to tell"}, "the tetragonal (P4₂/nmc) phase's energy over the polar phase's, in meV per formula unit": {"r²SCAN+rVV10": -45.2, "r²SCAN": -47.3, "PBEsol": -39.7, "LDA": -32.9, "HSE06": -51.1, "methods_agree_on_the_sign": "yes"}, "the non-polar orthorhombic (Pbcn) phase's energy over the polar phase's, in meV per formula unit": {"r²SCAN+rVV10": -20.0, "r²SCAN": -20.1, "PBEsol": -21.4, "HSE06": -24.0, "methods_agree_on_the_sign": "yes among these, but there is no value in LDA"}, "the polar phase's gap, in eV": {"r²SCAN+rVV10": -1.21, "r²SCAN": -1.17, "PBEsol": -1.04, "LDA": -1.08, "HSE06": -1.19, "methods_agree_on_the_sign": "yes"}, "the polar phase's last filled and first empty levels, in eV": {"HSE06": [0.1, -1.08]}}, "phases": {"polar orthorhombic (Pca2₁)": {"search": "PET-MAD relaxed 51 starts, of which 51 kept this phase, and r²SCAN+rVV10 refined 2.", "r²SCAN+rVV10": {"a_b_c_A": [5.255, 5.041, 5.07], "volume_per_cation_site_A3": 33.58, "by_element": {"Lu": {"coordination": 6.7, "bond_A": 2.224, "bader_charge_e": 2.22}, "Hf": {"coordination": 6.7, "bond_A": 2.132, "bader_charge_e": 2.73}, "Zr": {"coordination": 6.7, "bond_A": 2.143, "bader_charge_e": 2.69}, "Nb": {"coordination": 6.3, "bond_A": 2.039, "bader_charge_e": 2.88}, "O": {"coordination": 3.3, "bond_A": 2.128, "bader_charge_e": -1.33}}, "mean_anion_shifts_from_fluorite_A": {"tetragonal_along_a": 0.358, "polar_along_c": 0.288, "antipolar_along_c": 0.282}, "rms_shift_from_the_pure_phase_A": 0.08}, "r²SCAN": {"a_b_c_A": [5.273, 5.054, 5.086]}, "PBEsol": {"a_b_c_A": [5.246, 5.036, 5.064]}, "LDA": {"a_b_c_A": [5.199, 4.997, 5.019]}, "gap_eV": {"r²SCAN+rVV10": 3.37, "r²SCAN": 3.41, "PBEsol": 2.99, "LDA": 2.97, "HSE06": 4.53}}, "monoclinic (P2₁/c)": {"search": "PET-MAD relaxed 51 starts, of which 51 kept this phase, and r²SCAN+rVV10 refined 2.", "r²SCAN+rVV10": {"a_b_c_A": [5.269, 5.107, 5.214], "angles_deg": [90.0, 90.0, 99.1], "volume_per_cation_site_A3": 34.64, "by_element": {"Lu": {"coordination": 6.7, "bond_A": 2.214, "bader_charge_e": 2.21}, "Hf": {"coordination": 6.7, "bond_A": 2.129, "bader_charge_e": 2.72}, "Zr": {"coordination": 6.7, "bond_A": 2.138, "bader_charge_e": 2.68}, "Nb": {"coordination": 6.4, "bond_A": 2.041, "bader_charge_e": 2.88}, "O": {"coordination": 3.4, "bond_A": 2.128, "bader_charge_e": -1.33}}}, "r²SCAN": {"a_b_c_A": [5.317, 5.134, 5.207], "angles_deg": [90.0, 90.0, 99.4]}, "PBEsol": {"a_b_c_A": [5.283, 5.112, 5.198], "angles_deg": [90.0, 90.0, 99.6]}, "LDA": {"a_b_c_A": [5.221, 5.065, 5.167], "angles_deg": [90.0, 90.0, 99.5]}, "gap_eV": {"r²SCAN+rVV10": 3.23, "r²SCAN": 3.24, "PBEsol": 2.82, "LDA": 2.82, "HSE06": 4.35}, "last_filled_and_first_empty_levels'_shifts_from_the_polar_phase_eV": {"HSE06": [0.0, -0.18]}}, "antipolar orthorhombic (Pbca)": {"search": "PET-MAD relaxed 51 starts, of which 51 kept this phase, and r²SCAN+rVV10 refined 2.", "r²SCAN+rVV10": {"a_b_c_A": [5.237, 5.011, 5.073], "volume_per_cation_site_A3": 33.29, "by_element": {"Lu": {"coordination": 6.8, "bond_A": 2.225, "bader_charge_e": 2.22}, "Hf": {"coordination": 6.8, "bond_A": 2.135, "bader_charge_e": 2.73}, "Zr": {"coordination": 6.8, "bond_A": 2.146, "bader_charge_e": 2.69}, "Nb": {"coordination": 6.6, "bond_A": 2.048, "bader_charge_e": 2.88}, "O": {"coordination": 3.4, "bond_A": 2.131, "bader_charge_e": -1.33}}}, "r²SCAN": {"a_b_c_A": [5.248, 5.026, 5.088]}, "PBEsol": {"a_b_c_A": [5.231, 5.006, 5.067]}, "LDA": {"a_b_c_A": [5.191, 4.966, 5.022]}, "gap_eV": {"r²SCAN+rVV10": 3.31, "r²SCAN": 3.31, "PBEsol": 2.92, "LDA": 2.92, "HSE06": 4.47}, "last_filled_and_first_empty_levels'_shifts_from_the_polar_phase_eV": {"HSE06": [-0.07, -0.12]}}, "tetragonal (P4₂/nmc)": {"search": "PET-MAD relaxed 51 starts, of which 51 kept this phase, and r²SCAN+rVV10 refined 2.", "r²SCAN+rVV10": {"a_b_c_A": [5.093, 5.181, 5.079], "volume_per_cation_site_A3": 33.51, "by_element": {"Lu": {"coordination": 7.6, "bond_A": 2.276, "bader_charge_e": 2.24}, "Hf": {"coordination": 6.8, "bond_A": 2.144, "bader_charge_e": 2.74}, "Zr": {"coordination": 6.7, "bond_A": 2.15, "bader_charge_e": 2.7}, "Nb": {"coordination": 4.3, "bond_A": 1.916, "bader_charge_e": 2.84}, "O": {"coordination": 3.1, "bond_A": 2.125, "bader_charge_e": -1.34}}, "rms_shift_from_the_pure_phase_A": 0.17, "share_of_Hf_and_Zr_with_eight_bonds_of_those_that_vacancies_allow": 1}, "r²SCAN": {"a_b_c_A": [5.104, 5.207, 5.091]}, "PBEsol": {"a_b_c_A": [5.088, 5.167, 5.072]}, "LDA": {"a_b_c_A": [5.047, 5.102, 5.03]}, "gap_eV": {"r²SCAN+rVV10": 3.52, "r²SCAN": 3.57, "PBEsol": 3.12, "LDA": 3.0, "HSE06": 4.75}, "last_filled_and_first_empty_levels'_shifts_from_the_polar_phase_eV": {"HSE06": [-0.09, 0.12]}}, "non-polar orthorhombic (Pbcn)": {"search": "PET-MAD relaxed 51 starts, of which 51 kept this phase, and r²SCAN+rVV10 refined 2.", "r²SCAN+rVV10": {"a_b_c_A": [5.706, 4.95, 5.208], "volume_per_cation_site_A3": 36.78, "by_element": {"Lu": {"coordination": 5.8, "bond_A": 2.185, "bader_charge_e": 2.23}, "Hf": {"coordination": 5.7, "bond_A": 2.08, "bader_charge_e": 2.73}, "Zr": {"coordination": 5.7, "bond_A": 2.092, "bader_charge_e": 2.7}, "Nb": {"coordination": 5.5, "bond_A": 1.976, "bader_charge_e": 2.9}, "O": {"coordination": 2.8, "bond_A": 2.077, "bader_charge_e": -1.34}}}, "r²SCAN": {"a_b_c_A": [5.747, 4.947, 5.232]}, "PBEsol": {"a_b_c_A": [5.714, 4.942, 5.205]}, "gap_eV": {"r²SCAN+rVV10": 3.92, "r²SCAN": 3.94, "PBEsol": 3.56, "HSE06": 5.15}, "last_filled_and_first_empty_levels'_shifts_from_the_polar_phase_eV": {"HSE06": [-0.34, 0.28]}}}, "r²SCAN+rVV10_structure_of_the_polar_phase": {"cell_A": [[10.509, 0.0, 0.0], [0.0, 10.082, 0.0], [0.0, 0.0, 10.14]], "fractional_positions": {"Lu": "0.0133 0.0075 0.0024; 0.4869 0.2424 0.2535; 0.5170 0.5052 0.5012; 0.7640 0.7454 0.9989", "Hf": "0.0179 0.0080 0.5011; 0.9875 0.2401 0.7518; 0.0160 0.5070 0.5003; 0.9829 0.7415 0.2523; 0.2693 0.2394 0.4993; 0.2647 0.7413 0.5013; 0.4835 0.2413 0.7494; 0.5157 0.5087 0.9998; 0.4851 0.7403 0.2507; 0.7357 0.0103 0.7523; 0.7647 0.2422 0.9986; 0.7662 0.2381 0.4977", "Zr": "0.9875 0.2416 0.2533; 0.0126 0.5075 0.0010; 0.9814 0.7431 0.7499; 0.2354 0.0087 0.2476; 0.2342 0.0095 0.7496; 0.2645 0.2386 0.9975; 0.2331 0.5078 0.7535; 0.2654 0.7433 0.9996; 0.5171 0.0126 0.9997; 0.5148 0.0081 0.4958; 0.7360 0.0101 0.2486; 0.7661 0.7409 0.4976", "Nb": "0.2332 0.5095 0.2500; 0.4828 0.7419 0.7501; 0.7315 0.5102 0.2461; 0.7338 0.5078 0.7493", "O": "0.1345 0.1520 0.1298; 0.1184 0.1431 0.3770; 0.1329 0.1448 0.6247; 0.1219 0.1501 0.8715; 0.0668 0.4169 0.1897; 0.1852 0.4107 0.4233; 0.0655 0.4087 0.6791; 0.1828 0.4116 0.9334; 0.1394 0.6394 0.1304; 0.1149 0.6427 0.3762; 0.1357 0.6411 0.6245; 0.1137 0.6431 0.8775; 0.0728 0.9046 0.1881; 0.1853 0.9090 0.4361; 0.0678 0.9100 0.6788; 0.1924 0.9107 0.9285; 0.3779 0.1069 0.1221; 0.3662 0.0966 0.3780; 0.3841 0.1037 0.6260; 0.3707 0.1066 0.8727; 0.3100 0.3566 0.1834; 0.4321 0.3284 0.4431; 0.3167 0.3409 0.6825; 0.4337 0.3415 0.9327; 0.3840 0.6031 0.1273; 0.3563 0.6040 0.3713; 0.3892 0.6153 0.6325; 0.3657 0.6074 0.8764; 0.3224 0.8401 0.1770; 0.4352 0.8332 0.4312; 0.3191 0.8369 0.6844; 0.4396 0.8359 0.9206; 0.6366 0.1428 0.1214; 0.6242 0.1414 0.3788; 0.6334 0.1411 0.6270; 0.6162 0.1543 0.8747; 0.5751 0.4173 0.1769; 0.6907 0.4063 0.4147; 0.5744 0.4102 0.6933; 0.6879 0.4171 0.9274; 0.6334 0.6405 0.1298; 0.6218 0.6459 0.3718; 0.6407 0.6428 0.6343; 0.6067 0.6427 0.8691; 0.5682 0.9071 0.1786; 0.6828 0.9089 0.4325; 0.5625 0.8971 0.6823; 0.6814 0.9227 0.9256; 0.8796 0.1182 0.1292; 0.8700 0.1036 0.3778; 0.8852 0.1115 0.6253; 0.8617 0.1129 0.8711; 0.8159 0.3544 0.1816; 0.9354 0.3365 0.4374; 0.8132 0.3500 0.6842; 0.9368 0.3367 0.9349; 0.8825 0.6035 0.1288; 0.8644 0.5992 0.3720; 0.8805 0.6015 0.6232; 0.8618 0.5924 0.8672; 0.8233 0.8446 0.1872; 0.9365 0.8350 0.4343; 0.8155 0.8440 0.6772; 0.9358 0.8327 0.9210"}}, "notes_on_the_results": {"doubts": ["In LDA, the Pbcn phase relaxed to a structure nearer to the tetragonal phase. It ended 0.16 Å rms from the pure tetragonal phase, with 0 atoms over 0.7 Å from its sites, and 11% of the way to the polar phase."]}, "run_times": ["one phase's search with PET-MAD, and its r²SCAN+rVV10 relaxations in our DFT code, 20 runs (96 atoms): 150 to 936 s each on 8 vCPUs (AMD EPYC).", "tighter r²SCAN+rVV10 relaxations of the phases in our DFT code, 14 runs (96 atoms): 55 to 162 s each on 8 vCPUs (AMD EPYC, Intel Xeon).", "r²SCAN+rVV10 single points in our DFT code, with a search for lower electronic states and Bader charges (96 atoms): 1,014 s on 16 vCPUs (AMD EPYC).", "the phases, bands and saddle relaxed again in r²SCAN, in our DFT code, with steps from PET-MAD (96 atoms): 2,008 s on 8 vCPUs (AMD EPYC).", "tighter r²SCAN relaxations of the phases in our DFT code (96 atoms): 555 s on 8 vCPUs (Intel Xeon).", "r²SCAN single points in our DFT code, with a search for lower electronic states (96 atoms): 531 s on 16 vCPUs (AMD EPYC).", "the phases, bands and saddle relaxed again in PBEsol, in our DFT code, with steps from PET-MAD (96 atoms): 1,544 s on 8 vCPUs (AMD EPYC).", "tighter PBEsol relaxations of the phases in our DFT code (96 atoms): 796 s on 8 vCPUs (Intel Xeon).", "PBEsol single points in our DFT code, with a search for lower electronic states (96 atoms): 121 s on 16 vCPUs (AMD EPYC).", "the phases, bands and saddle relaxed again in LDA, in our DFT code, with steps from PET-MAD (96 atoms): 1,876 s on 8 vCPUs (AMD EPYC).", "tighter LDA relaxations of the phases in our DFT code (96 atoms): 133 s on 8 vCPUs (AMD EPYC).", "LDA single points in our DFT code, with a search for lower electronic states (96 atoms): 119 s on 16 vCPUs (AMD EPYC).", "HSE06 single points in our DFT code, with a search for lower electronic states (96 atoms): 89 s on one H200.", "r²SCAN+rVV10 single points in our DFT code, with a search for lower electronic states, 3 runs (96 atoms): 85 to 192 s each on 16 vCPUs (AMD EPYC).", "HSE06 single points in our DFT code, with a search for lower electronic states (96 atoms): 82 s on one H100."]}